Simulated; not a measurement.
{"formula": "Y5Ir2Bi", "space_group": "I4/mcm", "property": "Mössbauer parameters", "of": {"nucleus": "193Ir"}, "method": {"name": "r²SCAN", "program": "dft", "known_error": "These runs use the DFT code's usual PAW data, as the ground state did."}, "notes": ["The hyperfine field rests on the calculated magnetic order, leaves out its orbital and dipolar parts, which can be as large, and isn't given as a value. It has hardly been tested at this nucleus, and may be several times off.", "Spin–orbit coupling is left out, which can move the gradients at and beside Ir and Bi. In our tests it moved some heavy elements' by next to nothing, and Bi's in Bi₂Se₃ by over half.", "The gradients are those of the magnetic state, whose order, uneven filling of the orbitals or slight distortion can give a site a gradient or an asymmetry that the structure's symmetry forbids."], "caution": "The crystal's structure or ground state is in some doubt; see the notes after the results.", "values": {"sites": {"Ir": {"isomer_shift_mm_per_s": 2.29, "quadrupole_splitting_mm_per_s": 1.86, "Vzz_1e21_V_per_m2": 11.5, "asymmetry": 0.54, "Vzz_axis": "at right angles to c", "contact_hyperfine_field_T": null}}}, "structure": {"cell": {"a": 7.75, "c": 13.902}, "sites": [["Y", "4c", 0, 0, 0], ["Y", "16l", 0.157, 0.657, 0.131], ["Ir", "8h", 0.3592, 0.8592, 0], ["Bi", "4a", 0, 0, 0.25]], "relaxed_in": "r²SCAN", "starting_structure": "a calculated one from the Alexandria database"}, "ground_state": {"method": "r²SCAN", "program": "dft", "energy_above_hull_meV_per_atom": 27, "magnetic_order": "ferromagnetic", "kind_of_order_is_decided_in_this_method": false}, "notes_on_the_results": {"notes": ["The parameters are for atoms at rest. Velocities are for the γ ray of 73 keV. The splitting has the sign of eQVzz, for the ground level's tabulated quadrupole moment Q of +751 mb (Stone, IAEA, INDC(NDS)-0833, 2021).", "At Ir the calculation gives a contact hyperfine field of +11.4 T, counted as positive along the crystal's net spin moment.", "The isomer shift is against Ir metal, from the density at the nucleus by a straight line that is fitted to the measured shifts of 7 sites. So few sites make the known error itself unsure, and five of them are complex ions, which we calculated in salts of our own choice.", "The remaining notes are on the crystal's structure and ground state.", "The magnetic order is undecided, since the lowest states are too close to rank with confidence. DFT often gives a metal weak moments that the real one lacks, so this one's may not be real."]}, "run_times": {"this_property": ["r²SCAN single point with electric field gradients (16 atoms, 432 k-points, spin-polarised): 4.4 min on 16 vCPUs (Intel Xeon).", "r²SCAN single point with electric field gradients on a coarser k-mesh as a check (16 atoms, 245 k-points, spin-polarised): 5.6 min on 4 vCPUs (Intel Xeon).", "Together these used 93 vCPU-minutes."]}}